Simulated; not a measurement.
{"formula": "TaFe5Al4", "space_group": "P4/mmm", "property": "orbital make-up of the electronic states", "method": {"name": "r²SCAN, with Löwdin's projections of the states", "program": "our DFT code", "known_error": "In our tests on 61 crystals, our DFT code and VASP agreed within 0.05 eV on a centre and 1 point on a share nine times in ten, but another choice of orbitals often changes a share by 10 to 60% of itself, and typically moves a centre by 0.1 eV, or by 0.3 for an early metal's d and 0.7 for a metal's p."}, "notes": ["Our DFT code projects the states on free atoms' orbitals, made orthogonal by Löwdin's method, and our own script averages over energy, so counts and shares are approximate.", "A shell's centre is the mean energy of the middle 80% of its filled states, over all its element's atoms, and its marks are the means around their 10% and 90% points. Its count includes its share of the bonds, so a formally empty shell has one too.", "Energies are from the Fermi level, and states are counted down to −12 eV, or −17 for Ta 5d and Al 3p. A shell may have gaps between its marks, so its centre is a mean and needn't be a level. Weight in a distant band can pull a mark far out, and the centre too.", "Densities of states are of both spins, and are converged to about 5%, except beside narrow peaks and in dips. Those at the Fermi level are averaged over about 0.1 eV, so beside a steep edge they take in its tail.", "The rest of the states lies in shells that aren't named, such as most elements' outer s, or in no orbital, as between the atoms. Most metals' empty p shells aren't projected on, so their neighbours' counts and shares take in part of that weight.", "These states are calculated without spin–orbit coupling, which would split Ta 5d.", "The remaining notes are on the crystal's structure and ground state.", "r²SCAN puts the magnetic metals Cr, Fe and Co too low in energy beside many of their compounds, so one that has been made can seem unstable, most of all where that element is among its competing phases.", "r²SCAN can give a metal moments that are too large, or that the real one lacks, and can choose the wrong order."], "caution": "The crystal's structure or ground state is in some doubt; see the notes after the results.", "structure": {"cell": {"a": 3.031, "c": 13.894}, "sites": [["Ta", "1a", 0, 0, 0], ["Fe", "1d", 0.5, 0.5, 0.5], ["Fe", "2h", 0.5, 0.5, 0.107], ["Fe", "2h", 0.5, 0.5, 0.3105], ["Al", "2g", 0, 0, 0.2068], ["Al", "2g", 0, 0, 0.4032]], "relaxed_in": "r²SCAN", "starting_structure": "a calculated one from the Alexandria database"}, "values": {"filled_shells": {"Ta 5d": {"electrons_per_atom": 4.0, "centre_eV": -2.98, "lower_mark_eV": -5.0, "upper_mark_eV": -1.2}, "Fe 3d": {"electrons_per_atom": 6.9, "centre_eV": -2.29, "lower_mark_eV": -4.2, "upper_mark_eV": -0.7}, "Al 3p": {"electrons_per_atom": 2.4, "centre_eV": -4.08, "lower_mark_eV": -7.8, "upper_mark_eV": -1.2}}, "states_at_the_fermi_level_per_eV_per_atom": 0.36, "mean_states_per_eV_per_atom_in_ranges_from_the_fermi_level": {"−1.5 to 0 eV": 0.83, "−0.3 to 0 eV": 0.34, "0 to 0.3 eV": 0.51, "0 to 1.5 eV": 0.65}, "shares_at_the_fermi_level_percent": {"Fe 3d": 67, "Al 3p": 13, "Ta 5d": 8, "the rest": 12}, "states_at_the_fermi_level_per_eV_per_atom_of_its_element": {"Ta 5d": 0.27, "Fe 3d": 0.48, "Al 3p": 0.11}}, "ground_state": {"method": "r²SCAN", "program": "our DFT code", "energy_above_hull_meV_per_atom": 89, "magnetic_order": "antiferromagnetic"}, "notes_on_the_results": {"notes": ["Within 1.5 eV of the Fermi level the density of states, per eV and atom and averaged over about 0.1 eV, is highest (1.17) at the lower end of that range. Within 1.5 eV of the Fermi level it is lowest (0.22) at the upper end of that range.", "The remaining notes are on the crystal's structure and ground state.", "In its magnetic order, a distortion strains the crystal by up to 1.7%, which is averaged out in the structure that is given."]}, "run_times": {"this_property": ["Our DFT code, r²SCAN single point with density of states (20 atoms, 216 k-points, 1,155-point k-mesh for the density of states, spin-polarised): 3.5 min on 16 vCPUs (Intel Xeon)."]}}